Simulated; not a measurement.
{"formula": "Fe2Ni9Ir", "space_group": "P4/mmm", "property": "plasma frequency and Fermi velocity", "method": {"name": "r²SCAN", "program": "The DFT code and BoltzTraP2 26.3.1", "known_error": "In our tests on 28 metals, its plasma frequencies missed the measured ones by 13% in the median and were mostly too high, most of all in the magnets Fe and FeSn, at 1.7 and 2.6 times the measured."}, "notes": ["BoltzTraP2 interpolated the bands from 355 irreducible k-points. The sums over the Fermi surface are at 300 K, without spin–orbit coupling. The plasma frequency is Drude's, unscreened. All electrons are taken to have one mean free path λ, which isn't calculated. Correlations that make electrons heavier are left out.", "These are the figures of the magnetic order that is given, and can change much with that order.", "The remaining notes are on the crystal's structure and ground state.", "r²SCAN puts the magnetic metals Cr, Fe and Co too low in energy beside many of their compounds, so one that has been made can seem unstable, most of all where that element is among its competing phases.", "The magnetic orders were compared without spin–orbit coupling, which is strong on Ir, and can change which is lowest.", "r²SCAN can give a metal moments that are too large, or that the real one lacks, and can choose the wrong order."], "structure": {"cell": {"a": 3.542, "c": 10.651}, "sites": [["Fe", "2g", 0, 0, 0.337], ["Ni", "1c", 0.5, 0.5, 0], ["Ni", "2e", 0, 0.5, 0.5], ["Ni", "2h", 0.5, 0.5, 0.3357], ["Ni", "4i", 0, 0.5, 0.1725], ["Ir", "1a", 0, 0, 0]], "relaxed_in": "r²SCAN", "starting_structure": "a calculated one from the Alexandria database"}, "values": {"plasma_frequency_eV": 5.31, "rms_fermi_velocity_1e5_m_per_s": 3.67, "resistivity_times_mean_free_path_1e-16_ohm_m2": 9.39, "lowest_plasma_frequency_eV": 5.14, "highest_plasma_frequency_eV": 5.4, "resistivity_times_mean_free_path_along_best_axis_1e-16_ohm_m2": 8.79, "resistivity_times_mean_free_path_along_worst_axis_1e-16_ohm_m2": 10.9, "spin_polarisation_of_current_percent": 67}, "ground_state": {"method": "r²SCAN", "program": "dft", "energy_above_hull_meV_per_atom": 26, "magnetic_order": "ferromagnetic"}, "notes_on_the_results": {"notes": ["The plasma frequency is 5.40 eV in the ab plane and 5.14 along c, with a root mean square of 5.31.", "The resistivity times λ is 8.79 × 10⁻¹⁶ Ω m² in the ab plane and 10.9 along c, with a harmonic mean of 9.39.", "The mean plasma frequency is 4.85 eV for the majority spin and 2.17 eV for the minority spin, which add in squares. In these sums the two spins have 0.16 and 0.73 states per eV and atom, with root-mean-square velocities of 7.88 and 1.66 × 10⁵ m/s. With one relaxation time, the current's spin polarisation is 67%, in favour of the majority spin."]}, "run_times": {"this_property": ["r²SCAN single point with band energies, 8 runs (12 atoms, 726 k-points, spin-polarised): from 19 s (bands at 60 k-points) to 1.7 min (bands at 178 k-points) on 16 vCPUs, summing to 5.6 min.", "BoltzTraP2, band interpolation and Boltzmann transport, 3 runs (12 atoms, 27 bands): from 40 s (355 irreducible k-points) to 47 s (164 irreducible k-points) on 4 vCPUs (AMD EPYC), summing to 2.2 min.", "Together these used 99 vCPU-minutes."]}}